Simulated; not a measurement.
{"formula": "LaFeO3", "space_group": "Pnma", "property": "surface energy and band edges", "of": {"face": "(0 1 0)", "terminations": ["LaO, with O at 1.64 Å beneath it as cut", "O, with Fe at 0.32 Å beneath it as cut"]}, "method": {"name": "r²SCAN+U (U = 2.5 eV on Fe) on a slab", "program": "dft"}, "notes": ["The cut breaks 19.3 La–O (2.44 to 2.80 Å) and 6.4 Fe–O (2.02 Å) bonds per nm², for the two new faces together.", "The slab's two sides differ, so its energy and stress are their means, and any pair of numbers is in the order of the terminations.", "With a U, the d or f electrons at a face may have several states, and no other was sought.", "The slab is bare and stoichiometric. A learned potential (PET-OMat) chose its cut.", "The remaining notes are on the crystal's structure and ground state.", "In our tests on oxides, the gap in r²SCAN with a U missed measured ones by 0.5 eV on average, and was about as often too wide as too narrow.", "r²SCAN+U can choose the wrong magnetic order, or give one to a crystal that really has none."], "caution": "Some of these results are doubtful; see the notes after them.", "structure": {"cell": {"a": 5.588, "b": 7.869, "c": 5.557}, "sites": [["La", "4c", 0.0328, 0.25, 0.4928], ["Fe", "4a", 0, 0, 0], ["O", "4c", 0.4838, 0.25, 0.5769], ["O", "8d", 0.2154, 0.541, 0.716]], "relaxed_in": "r²SCAN+U (U = 2.5 eV on Fe)", "starting_structure": "a measured one from the Crystallography Open Database", "slab": {"atoms": 60, "thickness_A": 23.6, "surface_cell": {"a": 5.56, "b": 5.59, "gamma": 90.0}}}, "values": {"mean_surface_energy_J_per_m2": null, "ionisation_energy_eV": null, "electron_affinity_eV": null}, "ground_state": {"method": "r²SCAN+U", "program": "dft", "energy_above_hull_meV_per_atom": 0, "magnetic_order": "antiferromagnetic"}, "notes_on_the_results": {"notes": ["As cut, the slab has an electric field inside, from a polar cut or from charge that passes between its sides, and it wasn't relaxed. Another termination of this face needn't have one. Such a field tilts a slab's levels, and makes its energy depend on its thickness. So its figures are unreliable, and none is given as a value."], "on_the_method": {"known_error": "None applies, since it gives no value."}}, "run_times": {"this_property": ["The learned potential PET-OMat, first guess at the structure, which DFT may not use (20 atoms): 11 s on 4 vCPUs (AMD EPYC).", "The learned potential PET-OMat, screening and relaxations of candidate slabs, 4 runs (at most 96 atoms): from 62 s (1 face) to 5.3 min (12 faces) on 16 vCPUs, summing to 9.9 min.", "r²SCAN+U relaxation in a fixed cell, 6 runs (spin-polarised, cell with vacuum): from 60 s (40 atoms, 9 k-points, 6 steps) to 12 min (120 atoms, 8 k-points, 8 steps) on 16 vCPUs (AMD EPYC), summing to 23 min.", "r²SCAN+U single point, 17 runs (spin-polarised): from 9 s (20 atoms, 4×4×4 k-mesh) to 13 min (120 atoms, 18 k-points, cell with vacuum) on 16 vCPUs (AMD EPYC), summing to 46 min.", "r²SCAN+U single point (60 atoms, 100 k-points, spin-polarised, cell with vacuum): 24 min on 32 vCPUs (AMD EPYC).", "r²SCAN+U single point with band energies, 3 runs (spin-polarised, cell with vacuum): from 2.4 min (60 atoms, 12 k-points, bands at 22 k-points) to 20 min (120 atoms, 18 k-points, bands at 22 k-points) on 16 vCPUs (AMD EPYC), summing to 25 min.", "r²SCAN+U single point with band energies (20 atoms, 36 k-points, bands at 1 k-point, spin-polarised): 24 s on 4 vCPUs (AMD EPYC).", "HSE06 single point with band energies (20 atoms, 36 k-points, bands at 4 k-points, spin-polarised): 91 s on 16 vCPUs (AMD EPYC).", "HSE06 single point, 2 runs (40 atoms, 6 k-points, spin-polarised, cell with vacuum): 42 to 46 min each on 16 vCPUs (AMD EPYC).", "HSE06 single point (80 atoms, 6 k-points, spin-polarised, cell with vacuum): 2.2 h on 32 vCPUs (AMD EPYC).", "HSE06 single point, with its SCF unconverged (80 atoms, 6 k-points, spin-polarised, cell with vacuum): 21 min on 32 vCPUs (AMD EPYC).", "Together these used 147 vCPU-hours.", "These runs were for 4 cuts of its faces together."]}}